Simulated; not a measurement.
{"title": "A matched pair for the selective deposition of HfO₂: HfCp(NMe₂)₃, with no inhibitor, on H-terminated Si and on SiO₂", "precursor": "HfCp(NMe₂)₃ [(cyclopentadienyl)tris(dimethylamido)hafnium]", "series": ["Selective deposition: HfCp(NMe₂)₃ [(cyclopentadienyl)tris(dimethylamido)hafnium], with no inhibitor, on two surfaces. The first is each member in turn, and the second is amorphous SiO₂ with 4.1 OH per nm²", "Selective deposition: each precursor, with no inhibitor, on two surfaces. The first is Si(100)-(2×1), with one H on each dimer atom, and the second is amorphous SiO₂ with 4.1 OH per nm²"], "method": "Plane-wave PAW DFT, on periodic slabs. Learned potentials quenched any glass and proposed the poses and paths, and r²SCAN+rVV10 refined the lowest, so it gives the structures, bond lengths and charges. The other functionals' energies are single points on those structures, with hybrids only where the slab has a gap. A lower pose or path may exist, and only a few sorts of first reaction were searched.", "known_errors": "Such calculations failed our test of whether they predict a measured selectivity. A kinetic rule, which we fixed beforehand, turned their energies into a call of growth on one surface, on the other, or with no selectivity. It was right for 22 of 50 published cases (44%), where always saying “no selectivity” is right for 25. Of the 25 selective cases it got 6 and had 3 backwards, and it called 9 of the other 25 selective. Where all the functionals agreed it was right for 19 of 38. On 24 further cases it got 11, as does that same guess. This tests the slabs, the energies and that rule together, and says nothing of any one energy's accuracy. The simpler comparisons of rates that are given here weren't tested themselves, and neither they nor the methods' agreement should be read as a forecast of whether or where a film grows. Each surface is one small, ideal patch, which is taken to stay as it is. A rate is that of the most reactive site that was found, however scarce, so a face with few such sites can seem as reactive as one with many. Steps, grain boundaries, dirt, later reactions, the precursor's decomposition in the gas and the growth of nuclei are left out, so a ratio of first steps' rates isn't a film's selectivity. This method's transition states missed our check against measurements: r²SCAN+rVV10 put 18 of 19, mostly of small molecules on silicon and metals, lower against the gas than experiments do, and was off by 0.38 eV on average (76% of their mean size, or 3.7 decades in a rate at 250 °C), and rev-vdW-DF2 by 0.30 eV (59%). A second check judged r²SCAN+rVV10's mean errors by pass marks that we fixed beforehand. Its measurements are mostly of small molecules, and its desorptions mostly of weakly bound ones, near 200 K. The 55 free-energy barriers to desorption from metals were 22% off, mostly too high, which passes, but is no better than guessing one value for all (rev-vdW-DF2 was 30% off, mostly too low, and misses). Without Au and Ag r²SCAN+rVV10's error is 32%, which would miss. The 31 on bare oxides and graphite were 18% off, which passes (rev-vdW-DF2 was 29% off, and misses). The 20 prefactors of desorption were 1.5 decades off, mostly too high, which only just passes, but is no better than guessing one value for all. The 16 free-energy barriers to a first reaction on metals were 26% off, mostly too low, which misses (rev-vdW-DF2 was 26% off, mostly too low, and misses). The 14 free-energy barriers to a layer's decomposition on metals were 51% off, mostly too high, which misses, and is no better than guessing one value for all (rev-vdW-DF2 was 50% off, and misses). The worst was four times too high, in a perfect layer that left its fragments no free site, and 3 more layers gave no value. The 10 chances that a precursor reacts at a collision were 4.2 decades off, too high in 8, which misses, and is no better than guessing one value for all (rev-vdW-DF2 was 4.0 decades off, too high in 8, and misses). About half of those references are our estimates from the dose that saturates a face, whereas the calculation is for its best site. The 12 chances that H₂ or CH₄ reacts at a collision with a metal were 1.6 decades off, too high in 12, which passes (rev-vdW-DF2 was 1.0 decades off, too high in 10, and passes). The 43 full layers' densities were 27% off, which misses. On metals the outcome was right for 42 of 43 molecules that react on heating, and 18 of 27 that leave whole, which misses. Another 5 of its slowest cases hadn't ended. No rate was checked for a precursor of Mo, Ru or Hf, on a native oxide, or for any precursor on a layer. Our H-terminated Si(100) is taken to keep all its H, but a dimer's loss of H₂ costs only 2.2 eV on average in r²SCAN+rVV10. So a hot face has some bare dimers, whose reactions are left out, and can outweigh those that are given. The SiO₂ slab isn't in its lowest form. The values here count from the slab as it was prepared, unless they say otherwise.", "definitions": "Energies are electronic ones, in eV, with no zero-point term. A binding energy, a top and a reaction energy count from the surface and the molecule apart, and are negative where they lie lower. A reaction's top is its highest saddle, or what stands in for one, and its products may lie higher still. Its barrier is that top above the whole molecule's bound state, as it's given. No barrier was searched between that state and the gas or a path's start, so the desorption barrier is taken as the binding's size. A reaction's values are those of the site where its path was followed, and its product may lie lower at another. A table of the fastest reaction's rates takes each method's own fastest at each temperature. A star marks what is bound to the surface, and ·H a molecule or ligand that has taken up a hydrogen.", "rates": {"about": "Rates are by transition-state theory, from each named method's energies on r²SCAN+rVV10's structures, with a value for each temperature. The spread is the range of the methods' logarithms. rev-vdW-DF2 and optB88-vdW are close kin, so their agreement shows little. Gases are ideal, with their translation, rigid rotation, symmetry number and spin. Calculated vibrations are r²SCAN+rVV10's harmonic ones, of the whole molecule and of the surface's light atoms that it engages. A small imaginary one counts as real, and any under 50 cm⁻¹ is raised to that. Estimated vibrations come from a rule of ours, which turns a gas's rigid motions into soft vibrations and is fitted to calculated ones, so their prefactors are only typical ones. On 919 calculated states, most of them outside that fit, it misses the free energy's thermal part by 12% on average (about 13-fold in a rate at 280 °C), and by far more with bulky ligands, so it's shifted to match a like calculated state where there is one. Every site is taken to cover 0.2 nm², to match the calculated one, to ignore its neighbours and to trap each molecule that strikes it while it's empty. Desorption follows from that by detailed balance. “At once” marks a constant over kT/h, about 10¹³ s⁻¹, where this theory fails and no spread is given. A reaction's rate is how fast an unreacted site is converted for good, if that were its only reaction. A product can fall back until its by-product leaves, or until a further step uses it up, which is assumed to take a second. Only the time that a site spends unreacted is counted, so a rate can exceed that step's. The rate includes the wait for a molecule, so it can't exceed the collisions, and methods that all reach that limit may still differ on the barrier. Tunnelling, other conformers and a weakly bound molecule's free gliding are left out, so the spread isn't the whole error. These are single steps on an ideal face, and not rates of growth.", "celsius": [150, 250, 350], "pressures_Pa": {"precursor": 10}}, "surfaces": {"H-terminated Si": {"is": "Si(100)-(2×1), with one H on each dimer atom", "note": "This is the flat monohydride, whereas a wafer that was last cleaned in HF is rougher and richer in H.", "slab's_band_edges_from_the_vacuum_eV": {"r²SCAN+rVV10": {"highest_filled": -5.24, "lowest_empty": -3.56}, "HSE06-D3(BJ)": {"highest_filled": -5.49, "lowest_empty": -3.37}}}, "SiO₂": {"is": "amorphous SiO₂ with 4.1 OH per nm²", "note": "This is one patch of 1.5 nm² of one glass, whose sites differ from each other and from other patches'. It has strained small rings, and hollows about 5 Å deep.", "slab's_band_edges_from_the_vacuum_eV": {"r²SCAN+rVV10": {"highest_filled": -8.15, "lowest_empty": -1.93}, "HSE06-D3(BJ)": {"highest_filled": -9.09, "lowest_empty": -1.75}}}}, "precursor_on_the_clean_surfaces": {"H-terminated Si": {"cell": "1.18 nm², 80 atoms before the gas, 2×2 k-points and 510 eV", "whole_molecule": {"held_by": "no bond or hydrogen bond, going by distances", "shortest_distances_Å": {"its N to the face's H": 2.52}, "binding_energy_eV": {"r²SCAN+rVV10": -0.66, "rev-vdW-DF2": -0.64, "optB88-vdW": -0.87, "HSE06-D3(BJ)": -0.81, "ωB97M-V": -0.81, "spread": "0.23 eV (35%)"}, "vibrations": "calculated", "desorption": {"log10_rate_constant_per_second": {"r²SCAN+rVV10": [12.3, "at once", "at once"], "rev-vdW-DF2": [12.6, "at once", "at once"], "optB88-vdW": [9.8, 11.6, 12.7], "HSE06-D3(BJ)": [10.6, 12.2, "at once"], "ωB97M-V": [10.5, 12.2, "at once"], "spread": [2.8, null, null]}}}, "fastest_reaction_by_r²SCAN+rVV10_at_250_C": {"equation": "Si–H* + HfCp(NMe₂)₃ → Si–Hf(C₅H₅)(NMe₂)₂* + HNMe₂", "sort": "exchange of its NMe₂ with the face's Si–H", "lengths_at_its_top_Å": {"Si–H, parting": 1.83, "H–N, forming": 1.33, "Hf–Si, forming": 4.51}, "barrier_eV": {"r²SCAN+rVV10": 0.57, "rev-vdW-DF2": 0.57, "optB88-vdW": 0.65, "HSE06-D3(BJ)": 0.53, "ωB97M-V": 0.78, "spread": "0.25 eV (44%)"}, "reaction_energy_with_the_by_product_in_the_gas_eV": {"r²SCAN+rVV10": -0.13, "rev-vdW-DF2": -0.12, "optB88-vdW": -0.21, "HSE06-D3(BJ)": -0.47, "ωB97M-V": -0.28, "spread": "0.35 eV (269%)"}, "desorption_barrier_of_the_by_product_eV": {"r²SCAN+rVV10": 0.4, "rev-vdW-DF2": 0.32, "optB88-vdW": 0.41, "HSE06-D3(BJ)": 0.36, "ωB97M-V": 0.51, "spread": "0.19 eV (48%)"}, "vibrations": "calculated", "log10_prefactor_per_second_at_250_C": 12.8}, "log10_rate_of_the_fastest_reaction_per_site_per_second": {"r²SCAN+rVV10": [-2.2, -2.2, -2.2], "rev-vdW-DF2": [-2.5, -2.5, -2.5], "optB88-vdW": [-0.7, -1.0, -1.2], "HSE06-D3(BJ)": [0.0, -0.5, -0.8], "ωB97M-V": [-3.0, -2.9, -2.8], "spread": [3.0, 2.4, 2.0]}, "other_reactions": [{"equation": "Si–H* + HfCp(NMe₂)₃ → Si–NMe₂* + HfH(C₅H₅)(NMe₂)₂", "doubts": ["Some of these results are doubtful; see the notes after them."], "r²SCAN+rVV10": {"reaction_energy_with_the_by_product_in_the_gas_eV": 0.35}, "notes_on_the_results": {"doubts": ["Another proposed path, which might be lower, came to nothing in DFT."]}}]}, "SiO₂": {"cell": "1.45 nm², 101 atoms before the gas, 1×1 k-points and 540 eV", "doubts": ["Some of these results are doubtful; see the notes after them."], "whole_molecule": {"held_by": "1 hydrogen bond between its N and the face's H", "shortest_distances_Å": {"its N to the face's H": 1.6}, "its_most_stretched_bond": "Hf–N, by 5%", "bader_charge_of_the_bound_molecule_e": 0.15, "binding_energy_eV": {"r²SCAN+rVV10": -1.3, "rev-vdW-DF2": -1.15, "optB88-vdW": -1.51, "HSE06-D3(BJ)": -1.37, "ωB97M-V": -1.32, "spread": "0.36 eV (28%)"}, "vibrations": "calculated", "desorption": {"log10_prefactor_per_second_at_250_C": 20.6, "log10_rate_constant_per_second": {"r²SCAN+rVV10": [6.2, 9.0, 10.9], "rev-vdW-DF2": [8.0, 10.4, 12.0], "optB88-vdW": [3.7, 6.9, 9.1], "HSE06-D3(BJ)": [5.4, 8.3, 10.3], "ωB97M-V": [6.0, 8.8, 10.7], "spread": [4.3, 3.5, 2.9]}}}, "fastest_reaction_by_r²SCAN+rVV10_at_250_C": {"equation": "O–H* + HfCp(NMe₂)₃ → O–Hf(C₅H₅)(NMe₂)₂* + HNMe₂", "sort": "exchange of its NMe₂ with the face's O–H", "lengths_at_its_top_Å": {"O–H, parting": 1.85, "H–N, forming": 1.02, "Hf–O, forming": 2.92}, "barrier_eV": "Its top lies below the bound state that is given.", "reaction_energy_with_the_by_product_in_the_gas_eV": {"r²SCAN+rVV10": -1.74, "rev-vdW-DF2": -1.66, "optB88-vdW": -1.95, "HSE06-D3(BJ)": -1.9, "ωB97M-V": -1.85, "spread": "0.29 eV (17%)"}, "desorption_barrier_of_the_by_product_eV": {"r²SCAN+rVV10": 0.58, "rev-vdW-DF2": 0.46, "optB88-vdW": 0.57, "HSE06-D3(BJ)": 0.44, "ωB97M-V": 0.62, "spread": "0.18 eV (31%)"}, "vibrations": "calculated"}, "log10_rate_of_the_fastest_reaction_per_site_per_second": {"r²SCAN+rVV10": [4.1, 4.1, 4.0], "rev-vdW-DF2": [4.1, 4.1, 4.0], "optB88-vdW": [4.1, 4.1, 4.0], "HSE06-D3(BJ)": [4.1, 4.1, 4.0], "ωB97M-V": [4.1, 4.1, 4.0], "spread": [0.0, 0.0, 0.0]}, "other_reactions": [{"equation": "O–H* + HfCp(NMe₂)₃ → O–Hf(NMe₂)₃* + CpH", "doubts": ["Some of these results are doubtful; see the notes after them."], "r²SCAN+rVV10": {"reaction_energy_with_the_by_product_in_the_gas_eV": -0.67}, "notes_on_the_results": {"doubts": ["Another proposed path, which might be lower, came to nothing in DFT."]}}], "notes_on_the_results": {"doubts": ["One of its paths starts from a minimum at about -1.8 eV in r²SCAN+rVV10, which lies below the bound molecule but wasn't counted as whole. A molecule that settles there is held more firmly, and may face higher barriers, than is given."]}}}, "comparison": {"about": "These are calculated steps on ideal slabs, and no forecast of whether or where a film grows, even where the methods agree. A rule that we built on such steps called 22 of 50 published cases of selective deposition rightly (44%), where always saying “no selectivity” gets 25. What follows comes from the same states as the rates above. The precursor's uptake is how often an empty site gains it for at least a second. Where the bound molecule stays that long, every collision is assumed to count, less any that a calculated saddle before that state turns back. Otherwise it's the collisions times the chance of its likeliest reaction that leaves its central atom there. It has a range where a product can fall back or carry that atom off, or where the whole molecule, if it ignored its neighbours, would fill most sites but leaves within a second, as the further step that uses that state up takes a second or no time. Where r²SCAN+rVV10 has a by-product leave within that second, its calculated exit is the further step, and gives no range.", "log10_of_the_precursor's_uptake_on_H-terminated Si_over_that_on_SiO₂": {"r²SCAN+rVV10": [-6.3, -6.3, -6.3], "rev-vdW-DF2": [-6.6, -6.6, -6.5], "optB88-vdW": [-4.8, -5.1, -5.2], "HSE06-D3(BJ)": [-4.2, -4.6, -4.8], "ωB97M-V": [-7.1, -7.0, -6.8], "spread": [2.9, 2.4, 2.0]}, "at_250_C": "By r²SCAN+rVV10, on H-terminated Si the precursor is taken up by reacting (Si–H* + HfCp(NMe₂)₃ → Si–Hf(C₅H₅)(NMe₂)₂* + HNMe₂), at about 10^-2 s⁻¹. On SiO₂ the precursor is taken up by reacting (O–H* + HfCp(NMe₂)₃ → O–Hf(C₅H₅)(NMe₂)₂* + HNMe₂), at about 10^4 s⁻¹. Its calculated uptake is at least tenfold faster on SiO₂ by all 5 methods."}, "run_times": {"about": "Measured hours of all the calculations that this pair draws on, most of which other records share. A card is a GPU.", "programs": ["dft", "dft", "PET-MAD-S 1.6.0", "dft-python", "simple-dftd3 1.7"], "r²SCAN+rVV10": {"core_hours": 535.26, "card_hours": 0.39}, "rev-vdW-DF2": {"core_hours": 9.57}, "optB88-vdW": {"core_hours": 9.99}, "HSE06-D3(BJ)": {"core_hours": 32.5, "card_hours": 0.09}, "ωB97M-V": {"core_hours": 106.77, "card_hours": 0.19}, "searches, and other runs": {"core_hours": 242.98, "card_hours": 0.17}}}